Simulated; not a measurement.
{"formula": "CsF", "space_group": "Fm-3m", "property": "lattice thermal conductivity", "of": {"temperature_K": 600}, "method": {"name": "the phonons' Boltzmann equation with three-phonon, four-phonon and isotope scattering, and wave-like tunnelling between branches, on forces from r²SCAN", "program": "The DFT code, phono3py 4.13 and FourPhonon 1.3, with our own scripts for the force constants", "known_error": "In our tests near 300 K, some in PBEsol, crystals that were too anharmonic for this method or had imaginary modes came out at 0.3 to 4 times the measured value."}, "notes": ["Wavevectors q are in the reciprocal axes of the conventional cell.", "The remaining notes are on the crystal's structure and ground state.", "The gap of a halide in r²SCAN is typically 25 to 35% too narrow, by our tests."], "caution": "Some of these results are doubtful; see the notes after them.", "structure": {"cell": {"a": 6.012}, "sites": [["Cs", "4a", 0, 0, 0], ["F", "4b", 0.5, 0.5, 0.5]], "relaxed_in": "r²SCAN", "starting_structure": "a measured one from the Crystallography Open Database"}, "values": {"conductivity_W_per_m_K": null}, "ground_state": {"method": "r²SCAN", "program": "dft", "energy_above_hull_meV_per_atom": 0, "magnetic_order": "none"}, "notes_on_the_results": {"notes": ["The conductivity isn't settled, since in displacements as large as thermal motion's at 600 K the cubic forces are 47.5% of the harmonic ones, and we trust force constants of the lattice at rest only up to 30%. The fitted force constants give no imaginary phonon.", "Its phonons' widths are on average 45.4% of their frequencies, counting none as over 100%, where we trust this perturbation theory only up to 8%. Without four-phonon scattering, whose calculated rates are unsure once they are so high, the mean width would be 18.3%. The solution itself came to 0.70 W/(m K), as a mean over directions. That and the figures below may be far off, and count as no values. In our tests, crystals that were too anharmonic mostly came out at 0.4 to 0.9 times their measured conductivities, but CuI at 4 times. The force constants were fitted to the forces in 72 randomly displaced supercells, with Born charges found by perturbation theory with r²SCAN.", "The heat capacity is 1.51 MJ/(m³ K). In displacements as large as classical thermal motion's, the cubic forces are 47% of the harmonic ones. The strongest bonds set that figure, which says little of a loosely held atom. Over all the modes, most of which carry little heat, the phonons' widths are on average 45.4% of their frequencies, and would be 18.3% without four-phonon scattering. Four-phonon collisions make 40% of the scattering of those that carry the heat.", "Half of the heat is carried by phonons below 30 cm⁻¹, and nine tenths below 66, in a spectrum that reaches 237 and whose widest gap runs from 91 to 124. Half is carried by free paths of over 6.0 nm, in modes that hold 2.0% of the heat capacity. Half is carried by phonons that are faster than 1.4 km/s, and half by those that live longer than 4.3 ps. These medians follow whichever modes still carry the heat, so more scattering can raise them.", "By frequency, in steps of 10 cm⁻¹ from zero, the shares of the heat are 9, 23, 17, 15, 15, 8, 4, 3 and 1%, with 5% above 90. By branch, counted from the lowest at each wavevector, they are 41, 30, 24, 0, 0 and 5%.", "These are the 8 modes with the largest shares of the heat on this mesh of 9,261 wavevectors, each with its number of equivalent wavevectors, its frequency, speed and lifetime, and their joint share: branch 3 at q = (1/21, 1/21, 1/21), ×8, 13 cm⁻¹, 2.8 km/s, 35 ps, 5.8%; branch 1 at q = (2/21, 2/21, 0), ×12, 9 cm⁻¹, 1.2 km/s, 62 ps, 2.4%; branch 1 at q = (4/21, 2/21, 0), ×24, 15 cm⁻¹, 1.2 km/s, 41 ps, 2.4%; branch 1 at q = (2/21, 0, 0), ×6, 7 cm⁻¹, 1.2 km/s, 99 ps, 2.2%; branch 2 at q = (2/21, 0, 0), ×6, 7 cm⁻¹, 1.2 km/s, 99 ps, 2.2%; branch 2 at q = (1/7, 1/21, 1/21), ×24, 13 cm⁻¹, 1.8 km/s, 14 ps, 2.1%; branch 3 at q = (2/21, 0, 0), ×6, 17 cm⁻¹, 3.2 km/s, 12 ps, 1.9%; branch 3 at q = (2/21, 2/21, 0), ×12, 22 cm⁻¹, 2.8 km/s, 9.0 ps, 1.8%. The modes nearest Γ also stand for the longer waves that the mesh misses, so their shares, and those of the lowest frequencies, depend on the mesh. The four-phonon rates are sampled at random, so the lifetime and share of a mode that is scattered mostly that way can be far off.", "It would be 71% higher without four-phonon scattering, the same with one isotope of each element, and the same by relaxation times, which treat every collision as resisting the flow. Tunnelling between modes gives 22% of it, or 0.15 W/(m K), which is left out of the shares of the heat above. Our own correction for the longest sound waves, which phono3py's mesh samples poorly, gives 6% of the conductivity. In grains of 100 nm, whose walls scatter every phonon, it is 0.62 W/(m K), or 89% as much. Of the heat in those grains, tunnelling aside, half is carried below 35 cm⁻¹ and nine tenths below 70, and the lowest three branches carry 94%. Tunnelling isn't calculated again for the mean values without four-phonon scattering, with one isotope of each element and in grains, but is held at 0.15 W/(m K).", "By the fitted force constants, the lowest optical mode at Γ is 124 cm⁻¹, with 87% of its kinetic energy on F and 13% on Cs; and the lowest mode of the waves that double the cell, at X, is 39 cm⁻¹, moving the atoms mostly across the wavevector, with 87% of its kinetic energy on Cs and 13% on F. Under 40 cm⁻¹ the fit can be off by tens of cm⁻¹, and can hide a weak instability.", "At 600 K its phonons are strongly damped. Heat then also shifts their frequencies, which is left out, and can change the value by a third or more.", "A separate calculation of its harmonic spectrum, by frozen waves, found no imaginary mode at its own wavevectors."]}, "run_times": {"this_property": ["Drawing of randomly displaced supercells: 1 s on 4 vCPUs (Intel Xeon).", "r²SCAN single point, 76 runs: from 8 s (20 atoms, 2×2×2 k-mesh) to 25 s (32 atoms, 9 k-points) on 4 vCPUs (AMD EPYC), summing to 17 min.", "r²SCAN DFPT permittivity and Born charges with their ground state (2 atoms, 6×6×6 k-mesh, further k-points of its own for the field's response): 6 s on 4 vCPUs (AMD EPYC).", "phono3py and FourPhonon, phonon Boltzmann transport with three-phonon scattering and randomly sampled four-phonon processes, after a fit of force constants to given forces (2 atoms, 9,261 three-phonon q-points): 80 s on 16 vCPUs (AMD EPYC).", "Together these used 89 vCPU-minutes."]}}